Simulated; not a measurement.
{"title": "F₂ breaking the Si–Si chain bond of (*Si)(*SiF)₂SiF, on Si(110), with one F on each top Si atom", "sort": "cleavage of a chain bond", "process": "chemical etching, by neutral molecules or atoms in a vacuum, with no ions, light or solvent", "equation": "(*Si)(*SiF)₂SiF + F₂(g) → (*Si)(*SiF)SiF₂ + *SiF₂", "notation": "A star marks an atom that is bound to the rest of the solid, a dot a dangling bond, and (g) one molecule or atom in the gas.", "surface": "Si(110), with one F on each top Si atom. It was made from the H-ended face, with F in place of each H.", "molecules": ["F₂, fluorine"], "series": [{"series": "A molecule breaks one of a surface atom's bonds (the proton's relay: none; the surface: Si(110), with one F on each top Si atom; the site: 1; the bond: to *SiF (a chain bond); the atom's end groups: F; the atom's bonds to the solid: 3)", "what_changes": "the etchant", "here": "F₂"}, {"series": "A molecule breaks one of a surface atom's bonds (the etchant: F₂; the proton's relay: none; the surface: Si(110), with one F on each top Si atom; the site: 1; the atom's end groups: F; the atom's bonds to the solid: 3; the kind of bond: one to the solid)", "what_changes": "the bond", "here": "to *SiF (a chain bond)"}, {"series": "A molecule breaks one of a surface atom's bonds (the etchant: F₂; the proton's relay: none; the atom's end groups: F; the atom's bonds to the solid: 3; the kind of bond: one to the solid)", "what_changes": "the surface and its site, and where an atom has unlike bonds the one that breaks", "here": "Si(110), with one F on each top Si atom; site 1; (*Si)(*SiF)₂SiF; bond to *SiF (a chain bond)"}, {"series": "A molecule breaks one of a surface atom's bonds (the etchant: F₂; the proton's relay: none; the surface: Si(110), with one F on each top Si atom; the site: 1; the atom's end groups at first: F; the kind of bond: one to the solid; the earlier steps' gas: F₂)", "what_changes": "the number of earlier steps on that atom, and where an atom has unlike bonds the one that breaks", "here": "0, (*Si)(*SiF)₂SiF, bond to *SiF (a chain bond)"}], "method": {"slab": "The slab was cut from the bulk crystal, with 5 atomic layers and an H-capped back. The lowest layer and its H are held. For this record DFT relaxed all but the 24 held atoms of the slab's 84 (Si₆₀H₁₂F₁₂), in a periodic cell of 11.53 by 10.87 Å at 90° (1.25 nm²) that is 27.5 Å high. The cell's sides and the held atoms' places were set beforehand, with our DFT code, another plane-wave PAW code.", "dft": "Plane-wave PAW DFT in VASP 6.6.1, with a cutoff of 500 eV, a 2×2 mesh of k-points shifted from Γ by 0.5 and 0.5 of a step, Gaussian smearing of 0.01 eV and a dipole correction. Each gas is one molecule in a box, at the same cutoff. The PAW datasets are VASP's F_GW_new, H_GW and Si, whose projectors are applied in real space on slabs. Structures were converged on r²SCAN+rVV10's own forces, to 0.03 eV/Å unless a doubt says otherwise, by our optimiser, in which a learned potential only chooses the next point. Each energy is then a single point from a fresh start, with its total moment held at a whole number. Where a closed shell on a slab had orbitals that polarise easily, or a narrow gap, a start with opposed moments was tried too, and a triplet if that won, if the gap was narrow or, in r²SCAN+rVV10, if one atom had filled and empty levels close together. A molecule with a small gap was tried at other total moments. Other methods began from r²SCAN+rVV10's moments, and on a slab kept an open shell's total. The lowest state is given, and that search can miss a lower one. The values in HSE06-D3(BJ), rev-vdW-DF2 and RPBE are such single points on r²SCAN+rVV10's structures, and not those methods' own minima or saddles. RPBE has no dispersion term, so can put a state that dispersion binds, as it does a large adsorbed molecule, far too high. Short launches in RPBE start each run, seed its spins, and print the charges of r²SCAN+rVV10's orbitals, which they then hold still. Their energies and forces, of which VASP can warn, aren't used. HSE06's exact exchange is on VASP's coarser grid (PRECFOCK = Fast), which by an estimate puts about 1% of such cases off by 0.02 to 0.05 eV, or over 10% of a small value.", "search": "Paths were searched with the potential PET-MAD (PET-MAD-S 1.6, learned from r²SCAN without spin), with D3(BJ) added. From 2 choices of reacting atoms it relaxed 80 poses with the bonds half made, tried to climb from 16 of them to saddles, and drove the bonds from 26 other starts, and found 0 paths. The lowest paths, if any, were then tried in DFT. Each saddle has a negative curvature in DFT, and was followed down on both sides. A lower path, or another reaction altogether, may exist. Any barrier between the gas and the path's start wasn't searched for in DFT. Beside those counts, a second search from 40 new starts, with another learned potential, offered DFT no further path. Paths that begin after some other reaction were refused. That was so for 21 of the first search's tries, so another reaction may come first. The lowest product was also sought by a second search, from new starts. Products with no other broken bond were also sought from every side of the bond. The searches for paths gave DFT none of this step. In a further try DFT led the etchant to the bond along 2 open lines, which PET-MAD had helped to choose. On a line, one of the etchant's atoms was held near points 0.2 Å apart while the rest relaxed roughly, and was then let go. Saddles were sought freely from the humps of any line that ended as asked. Of 2 starts, 2 gave the step's new bonds with no other change, and none took the etchant to another atom or bond. The path that is given came from that try.", "clusters": "A value “on a cluster” is the slab's in HSE06-D3(BJ), plus the named method's less HSE06-D3(BJ)'s on H12F4Si6, which is cut from each structure around the reacting atoms, with H on its 12 cut bonds. A gas is its own cluster. Those runs are PySCF's, all-electron and scalar-relativistic (X2C), with density fitting and no counterpoise correction. The functionals are in x2c-TZVPPall with added diffuse functions, and the VV10 and rVV10 terms are evaluated on densities that were converged without them. CCSD(T) is on restricted Hartree–Fock orbitals in x2c-TZVPPall, with a frozen core, and without the empty natural orbitals that MP2 and HSE06 hardly fill. MP2 adds those orbitals and the step to x2c-QZVPPall with diffuse functions, without extrapolating. Whatever the cluster leaves out, such as most of a molecule's binding by dispersion, stays the hybrid's. As a test of the cut, the change from r²SCAN+rVV10 to HSE06-D3(BJ) in the barrier differs by 0.01 eV between cluster and slab, or 6% of that value. In six steps of deposition, ωB97M-V's values on a cluster lay a mean 0.07 eV (6%) from its values on the whole slab in our DFT code, mostly binding more, and 0.19 eV (25%) for one adsorption.", "zero_point_terms": "They are harmonic, from the vibrations of 10 atoms at and around the reacting bonds, with all the others held. DFT's are from central differences of 0.03 Å, which soften the turning of an X–H, so that a free H₂'s or HF's reads up to about 200i cm⁻¹. "}, "known_errors": ["Where 17 saddles from the same search were set against experiments, mostly for small molecules on silicon and metals, r²SCAN+rVV10's energy from the gas was off by 0.38 eV on average (70% of their mean size), and too low in 16. Against seven measured activation energies of eliminations from silanes, halodisilanes and germanes in the gas, r²SCAN+rVV10 with zero-point terms was off by 0.18 eV on average (8%), and missed our mark on the changes between like reactions (0.28 eV off, or about 100% of their mean size). On those molecules ωB97M-V (7%) and CCSD(T) (5%) met our marks. The highest step of one atom's removal didn't predict the measured activation energies of eight whole etches of Si and SiO₂, and missed our mark. Three of those, all by halogens or their atoms, had a stage for which no path to a stable product was found, and the other five were off by 0.8 eV on average (about 80%). These checks, and any counts of repeated searches, are from calculations in our DFT code, another code. The quickest 26 of 28 steps that were searched afresh in both codes had the same sort of outcome, though in one a search found only a part of the path. Their r²SCAN+rVV10 barriers and other energies differed by a mean 0.018 eV (under 2%), and by at most 0.05 eV but for two reaction energies (0.13 and 0.28 eV), whose searches probably found different products. The other 2 weren't compared.", "In a random 44 steps with a whole barrier, a harder search from another seed moved that by a mean 0.04 eV (3%), and lowered no highest saddle by over 0.05 eV, but in two it found only a barrier 0.3 or 0.5 eV (5 or 48%) higher. Of eight with a partial or stray path, it lowered one by 1.05 eV (75% of those barriers' mean). Of 11 with no barrier, it gave a saddle in one. ", "Energies are electronic ones, extrapolated to no smearing, with no zero-point, thermal or entropy terms and no spin–orbit coupling. They hold for this slab and coverage, and the slab's size wasn't varied for this case."], "doubts": ["In this step both of the molecule's halves form new bonds. A step in which one atom is taken and the rest escapes as a radical wasn't searched, and may be easier."], "reacting_bonds": {"mechanism_searched": "The reacting Si atom gains F, and the Si atom from which it parts gains F.", "site_and_mechanism": "directly", "bonds_to_form": ["Si49–F85", "Si56–F86"], "bonds_to_break": ["F85–F86", "Si49–Si56"]}, "outcome": "One saddle was found on the path. A free etchant may well be drawn to another atom first. At the saddle the atoms of one new bond are still 3.7 Å apart. The molecule's second half reaches its atom only as the structure relaxes, on a stretch where no other spin state was tried. It may well land elsewhere, or escape.", "values": [{"quantity": "barrier", "definition": "The energy of the saddle less that of the path's start.", "eV": {"r²SCAN+rVV10": 0.14, "CCSD(T) on a cluster": 0.4, "HSE06-D3(BJ)": 0.34, "rev-vdW-DF2": 0.08, "RPBE": 0.21, "ωB97M-V on a cluster": 0.42}, "agreement": "The slab's 3 methods with dispersion span 0.26 eV, or 186% of r²SCAN+rVV10's value.", "zero_point_term_to_add_eV": {"r²SCAN+rVV10": -0.02}}, {"quantity": "saddle's energy from the gas", "definition": "The energy of the saddle less that of the reactants apart. It's negative where the saddle lies below the gas's level.", "eV": {"r²SCAN+rVV10": -0.02, "CCSD(T) on a cluster": 0.32, "HSE06-D3(BJ)": 0.3, "rev-vdW-DF2": -0.03, "RPBE": 0.31, "ωB97M-V on a cluster": 0.33}, "agreement": "The slab's 3 methods with dispersion lie on both sides of zero, and span 0.33 eV.", "zero_point_term_to_add_eV": {"r²SCAN+rVV10": -0.01}}, {"quantity": "reverse barrier", "definition": "The energy of the saddle less that of the path's end.", "eV": {"r²SCAN+rVV10": 7.05, "CCSD(T) on a cluster": 7.3, "HSE06-D3(BJ)": 6.96, "rev-vdW-DF2": 6.46, "RPBE": 5.87, "ωB97M-V on a cluster": 7.39}, "agreement": "The slab's 3 methods with dispersion span 0.59 eV, or 8% of r²SCAN+rVV10's value.", "zero_point_term_to_add_eV": {"r²SCAN+rVV10": -0.1}}, {"quantity": "largest rise", "definition": "Each method's own largest rise from one state to a later one, between the reactants and the products, among the states that it calculated. In r²SCAN+rVV10 it's from the path's start to the saddle.", "eV": {"r²SCAN+rVV10": 0.14, "CCSD(T) on a cluster": 0.4, "HSE06-D3(BJ)": 0.34, "rev-vdW-DF2": 0.08, "RPBE": 0.31, "ωB97M-V on a cluster": 0.42}, "agreement": "The slab's 3 methods with dispersion span 0.26 eV, or 186% of r²SCAN+rVV10's value.", "zero_point_term_to_add_eV": {"r²SCAN+rVV10": -0.02}}, {"quantity": "adsorption energy", "definition": "The energy of the path's start less that of the reactants apart. It's negative where the gas binds, before it reacts. Only places near the reacting sites were searched.", "eV": {"r²SCAN+rVV10": -0.15, "CCSD(T) on a cluster": -0.08, "HSE06-D3(BJ)": -0.05, "rev-vdW-DF2": -0.1, "RPBE": 0.1, "ωB97M-V on a cluster": -0.08}, "agreement": "The slab's 3 methods with dispersion agree on the sign, and span 0.10 eV, or 67% of r²SCAN+rVV10's value. RPBE, without dispersion, has the opposite sign to r²SCAN+rVV10.", "zero_point_term_to_add_eV": {"r²SCAN+rVV10": 0.02}}, {"quantity": "reaction energy", "definition": "The energy of the path's end less that of the reactants apart. It's negative where the step releases energy. The product is the minimum in which this path ends, and may not be the lowest.", "eV": {"r²SCAN+rVV10": -7.06, "CCSD(T) on a cluster": -6.98, "HSE06-D3(BJ)": -6.66, "rev-vdW-DF2": -6.48, "RPBE": -5.55, "ωB97M-V on a cluster": -7.06}, "agreement": "The slab's 3 methods with dispersion agree on the sign, and span 0.58 eV, or 8% of r²SCAN+rVV10's value. RPBE, without dispersion, has the same sign as r²SCAN+rVV10.", "zero_point_term_to_add_eV": {"r²SCAN+rVV10": 0.09}}], "rate_constants": {"about": "log₁₀ of rates in s⁻¹ over one saddle at one site, by harmonic transition-state theory. Each takes its method's energies, and r²SCAN+rVV10's quantum vibrations of the atoms that the zero-point terms cover, with those under 50 cm⁻¹ raised to that. The spread is that of the methods with dispersion. It isn't the whole error, since tunnelling, other paths, anharmonic motion and the other atoms' entropy are left out. None is given where a barrier is too low for the theory, or from a molecule that the method binds by under 3kT. They haven't been checked against measurements, and aren't rates of growth or etching.", "tables": [{"of": "From the gas over the saddle. It's for a free site and an ideal gas at 1 Torr, and holds while adsorbed molecules mostly desorb again. None is given where they would mostly fill the site.", "rates": [{"celsius": 25, "log10_per_second": {"r²SCAN+rVV10": 3.3, "CCSD(T) on a cluster": -2.4, "HSE06-D3(BJ)": -2.0, "rev-vdW-DF2": 3.5, "RPBE": -2.3, "ωB97M-V on a cluster": -2.6}, "spread_in_decades": 6.1}, {"celsius": 250, "log10_per_second": {"r²SCAN+rVV10": 3.4, "CCSD(T) on a cluster": 0.1, "HSE06-D3(BJ)": 0.4, "rev-vdW-DF2": 3.5, "RPBE": 0.2, "ωB97M-V on a cluster": 0.0}, "spread_in_decades": 3.5}, {"celsius": 600, "log10_per_second": {"r²SCAN+rVV10": 3.6, "CCSD(T) on a cluster": 1.6, "HSE06-D3(BJ)": 1.8, "rev-vdW-DF2": 3.6, "RPBE": 1.7, "ωB97M-V on a cluster": 1.6}, "spread_in_decades": 2.0}]}, {"of": "From the path's start over the saddle. The molecule can desorb instead, so this doesn't rank gases by how readily they react.", "rates": [{"celsius": 25, "log10_per_second": {"r²SCAN+rVV10": 10.2, "CCSD(T) on a cluster": null, "HSE06-D3(BJ)": null, "rev-vdW-DF2": 11.3, "RPBE": null, "ωB97M-V on a cluster": null}}, {"celsius": 250, "log10_per_second": {"r²SCAN+rVV10": 11.1, "CCSD(T) on a cluster": null, "HSE06-D3(BJ)": null, "rev-vdW-DF2": null, "RPBE": null, "ωB97M-V on a cluster": null}}]}, {"of": "Backwards from the path's end over the saddle.", "rates": [{"celsius": 25, "log10_per_second": {"r²SCAN+rVV10": -103.8, "CCSD(T) on a cluster": -108.1, "HSE06-D3(BJ)": -102.3, "rev-vdW-DF2": -93.8, "RPBE": -83.8, "ωB97M-V on a cluster": -109.6}, "spread_in_decades": 15.8}, {"celsius": 250, "log10_per_second": {"r²SCAN+rVV10": -52.9, "CCSD(T) on a cluster": -55.3, "HSE06-D3(BJ)": -52.0, "rev-vdW-DF2": -47.2, "RPBE": -41.5, "ωB97M-V on a cluster": -56.2}, "spread_in_decades": 9.0}, {"celsius": 600, "log10_per_second": {"r²SCAN+rVV10": -25.8, "CCSD(T) on a cluster": -27.2, "HSE06-D3(BJ)": -25.3, "rev-vdW-DF2": -22.4, "RPBE": -19.0, "ωB97M-V on a cluster": -27.8}, "spread_in_decades": 5.4}]}]}, "notes": ["A separate search over sites and conformers found no product of this equation alone that lies more than 0.05 eV below this path's."], "states": {"about": "All of these are r²SCAN+rVV10's, unless a key names another method. An atom's number is its place in the cell, and a bonded neighbour is any atom within about 1.3 times the sum of the covalent radii, which at a saddle can be a mere contact. Energies count from the surface before the step, with any arriving gas far away. An imaginary wavenumber is from DFT's curvature along a direction that the optimiser's model gave, so its size is roughly a lower limit. A slab's gap and edges are those of the whole thin slab at its k-points, surface states and underside included, so they aren't the material's own. Those points omit Γ, so they can overstate even the slab's gap, and serve only to compare states. Where a molecule has no bound empty level, its LUMO is a state of its box. The dipole is the whole cell's, and is positive where its positive end is on top. Bader's charges are left out where their basins were doubtful, and on a slab with covalent bonds between like atoms, where their signs can mislead. Hirshfeld's are on another scale, and are usually several times smaller. ", "in_order": [{"state": "the surface before the step", "is": "a minimum", "lengths_Å": {"Si49–Si56": 2.35}, "bonded_neighbours_Å": {"Si49": "F73 1.61, Si56 2.35, Si58 2.35, Si46 2.36", "Si56": "F80 1.60, Si53 2.34, Si49 2.35, Si38 2.36"}, "hirshfeld_charges_e": {"Si49": 0.18, "Si56": 0.18}, "gap_eV": {"r²SCAN+rVV10": 2.0, "HSE06-D3(BJ)": 2.43}, "band_edges_from_the_vacuum_eV": {"r²SCAN+rVV10": {"highest_filled": -7.02, "lowest_empty": -5.02}, "HSE06-D3(BJ)": {"highest_filled": -7.36, "lowest_empty": -4.93}}, "dipole_e_Å": -1.22}, {"state": "the arriving gas", "is": "a molecule of F₂", "lengths_Å": {"F85–F86": 1.4}, "bonded_neighbours_Å": {"F85": "F86 1.40", "F86": "F85 1.40"}, "hirshfeld_charges_e": {"F85": 0.0, "F86": 0.0}, "homo_lumo_gap_eV": {"r²SCAN+rVV10": 4.66, "HSE06-D3(BJ)": 7.13}}, {"state": "the path's start", "is": "a minimum", "energy_eV": -0.15, "lengths_Å": {"Si49–F85": 3.79, "Si56–F86": 3.33, "F85–F86": 1.4, "Si49–Si56": 2.35}, "bonded_neighbours_Å": {"Si49": "F73 1.60, Si56 2.35, Si58 2.35, Si46 2.36", "Si56": "F80 1.61, Si53 2.34, Si49 2.35, Si38 2.36", "F85": "F86 1.40", "F86": "F85 1.40"}, "hirshfeld_charges_e": {"Si49": 0.17, "Si56": 0.17, "F85": 0.02, "F86": 0.03}, "gap_eV": {"r²SCAN+rVV10": 1.44, "HSE06-D3(BJ)": 2.43}, "dipole_e_Å": -1.19}, {"state": "the saddle", "is": "a saddle", "energy_eV": -0.02, "lengths_Å": {"Si49–F85": 3.74, "Si56–F86": 2.87, "F85–F86": 1.47, "Si49–Si56": 2.38}, "angles_deg": {"F86–F85–Si49": 27, "Si56–Si49–F85": 87, "F85–F86–Si56": 168, "Si49–Si56–F86": 56}, "bonded_neighbours_Å": {"Si49": "F73 1.60, Si58 2.35, Si56 2.38, Si46 2.40", "Si56": "F80 1.60, Si53 2.34, Si38 2.36, Si49 2.38", "F85": "F86 1.47", "F86": "F85 1.47"}, "hirshfeld_charges_e": {"Si49": 0.17, "Si56": 0.18, "F85": -0.01, "F86": 0.01}, "gap_eV": {"r²SCAN+rVV10": 0.7, "HSE06-D3(BJ)": 1.46}, "dipole_e_Å": -1.29}, {"state": "the path's end", "is": "a minimum", "energy_eV": -7.06, "lengths_Å": {"Si49–F85": 1.6, "Si56–F86": 1.6, "F85–F86": 4.02, "Si49–Si56": 3.51}, "bonded_neighbours_Å": {"Si49": "F85 1.60, F73 1.60, Si46 2.34, Si58 2.36", "Si56": "F80 1.59, F86 1.60, Si38 2.34, Si53 2.36", "F85": "Si49 1.60", "F86": "Si56 1.60"}, "hirshfeld_charges_e": {"Si49": 0.32, "Si56": 0.32, "F85": -0.15, "F86": -0.15}, "gap_eV": {"r²SCAN+rVV10": 2.02, "HSE06-D3(BJ)": 2.45}, "dipole_e_Å": -1.25}]}, "structures": {"about": "Positions in Å of the reacting groups and the atoms that hold them, with the vacuum along +z. The minima and saddles are r²SCAN+rVV10's. The slab is periodic in its plane, so two bonded atoms may be printed a cell apart.", "the path's start": "Si38 3.85 6.79 12.95; Si46 5.76 2.73 12.96; Si49 5.76 4.09 14.89; Si53 1.92 4.08 14.88; Si56 3.84 5.43 14.88; Si58 7.69 5.43 14.89; F73 5.76 3.09 16.15; F80 3.81 6.41 16.15; F85 6.41 4.79 18.56; F86 5.45 5.47 17.78", "the saddle": "Si38 3.87 6.77 12.95; Si46 5.74 2.78 12.97; Si49 5.78 4.12 14.96; Si53 1.92 4.06 14.88; Si56 3.81 5.45 14.91; Si58 7.72 5.45 14.89; F73 5.82 2.97 16.07; F80 3.60 6.54 16.07; F85 6.24 5.33 18.47; F86 5.58 5.33 17.16", "the path's end": "Si38 3.80 6.87 12.90; Si46 5.81 2.65 12.91; Si49 6.15 3.62 15.01; Si53 1.96 4.08 14.92; Si56 3.48 5.89 15.00; Si58 7.66 5.43 14.92; F73 4.76 3.53 15.80; F80 2.63 6.95 15.84; F85 7.01 2.55 15.83; F86 4.88 5.96 15.77"}, "run_times": ["search for the step's paths with the learned potential PET-MAD and D3(BJ), 2 runs (86 atoms): 1,289 to 3,173 s each on 16 vCPUs (AMD EPYC).", "starts for a second search with the learned potential PET-MAD and D3(BJ), 2 runs (86 atoms): 264 to 301 s each on 8 vCPUs (AMD EPYC).", "searches for saddles and their ends with a learned potential, and not DFT, 2 runs (86 atoms): 119 to 289 s each on one shared H100.", "search for the lowest product with the learned potential PET-MAD and D3(BJ) (86 atoms): 320 s on 16 vCPUs (AMD EPYC).", "search for open lines to the bond with the learned potential PET-MAD and D3(BJ) (86 atoms): 742 s on 16 vCPUs (AMD EPYC).", "first guesses at the step's saddles with the learned potential PET-MAD and D3(BJ) (86 atoms): 221 s on 16 vCPUs (AMD EPYC).", "relaxations with a learned potential, and not DFT (86 atoms): 33 s on one shared H100.", "checks of the proposed structures with the learned potential PET-MAD and D3(BJ) (86 atoms): 38 s on 8 vCPUs (Intel Xeon).", "search for an intact product with the learned potential PET-MAD and D3(BJ) (86 atoms): 538 s on 16 vCPUs (AMD EPYC).", "single points of a molecule or a capped cluster in HSE06-D3(BJ), ωB97M-V, r²SCAN+rVV10, in a triple-zeta basis, in PySCF, 5 runs (2 to 22 atoms): 13 to 338 s each on 8 vCPUs (AMD EPYC, Intel Xeon).", "CCSD(T) of a molecule or a capped cluster in a triple-zeta basis, with MP2 in a quadruple-zeta one, in PySCF, 4 runs (20 to 22 atoms): 560 to 2,363 s each on 16 vCPUs (AMD EPYC).", "CCSD(T) of a molecule or a capped cluster in a triple-zeta basis, with MP2 in a quadruple-zeta one, in PySCF (2 atoms): 7 s on 8 vCPUs (AMD EPYC)."]}